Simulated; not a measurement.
{"formula": "AcHIBr", "space_group": "R3m", "property": "electric field gradients and quadrupole couplings", "method": {"name": "r²SCAN+rVV10", "program": "dft", "known_error": "In our tests on 74 crystals, 83 quadrupole couplings of various elements lay typically 10% from the measured ones, and within 25% four times in five, though small ones can be far off."}, "notes": ["The gradients are for atoms at rest. Vzz is the tensor's principal value of largest size. A coupling is the size of eQVzz/h, for the isotope's tabulated quadrupole moment Q (Stone, IAEA, INDC(NDS)-0833, 2021).", "Spin–orbit coupling is left out, which can move the gradients at and beside I. In our tests it moved some heavy elements' by next to nothing, and Bi's in Bi₂Se₃ by over half.", "We haven't compared a gradient at Ac with measurement, so the known error doesn't cover it.", "Our tests had no ²H.", "The remaining notes are on the crystal's structure and ground state.", "The gap of a halide in r²SCAN+rVV10 is typically 25 to 35% too narrow, by our tests.", "With spin–orbit coupling a gap in r²SCAN+rVV10 is usually too narrow, so it needn't be nearer the real one than the gap without."], "structure": {"cell": {"a": 4.33, "c": 22.303}, "sites": [["Ac", "3a", 0, 0, 0], ["H", "3a", 0, 0, 0.3344], ["I", "3a", 0, 0, 0.7682], ["Br", "3a", 0, 0, 0.5793]], "relaxed_in": "r²SCAN+rVV10", "starting_structure": "a calculated one from the Alexandria database"}, "values": {"sites": {"Ac": {"Vzz_1e21_V_per_m2": 18.0, "asymmetry": 0.0}, "H": {"Vzz_1e21_V_per_m2": -0.33, "asymmetry": 0.0, "isotope": "2H", "quadrupole_coupling_size_MHz": 0.023, "highest_NQR_line_MHz": 0.017}, "I": {"Vzz_1e21_V_per_m2": 6.27, "asymmetry": 0.0, "isotope": "127I", "quadrupole_coupling_size_MHz": 104, "highest_NQR_line_MHz": 31.3}, "Br": {"Vzz_1e21_V_per_m2": 1.05, "asymmetry": 0.0, "Vzz_axis": "along c", "isotope": "79Br", "quadrupole_coupling_size_MHz": 7.86, "highest_NQR_line_MHz": 3.93}}}, "ground_state": {"method": "r²SCAN+rVV10", "program": "dft", "energy_above_hull_meV_per_atom": 0, "magnetic_order": "none"}, "notes_on_the_results": {"notes": ["By Löwdin's projections, Br's p orbital along the axis of Vzz holds 1.76 electrons, and the two across it 1.76 each on average. These counts move charge from anions to cations, so they compare only between sites with like neighbours, and to about 0.03 electron. In our tests an imbalance of under 0.2 electron followed the gradient poorly."]}, "run_times": {"this_property": ["r²SCAN+rVV10 single point with electric field gradients (4 atoms, 392 k-points): 19 s on 4 vCPUs (Intel Xeon).", "r²SCAN+rVV10 single point (4 atoms, 392 k-points): 31 s on 4 vCPUs (Intel Xeon).", "Together these used 3.3 vCPU-minutes."]}}